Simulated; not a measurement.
{"formula": "La3O2F5", "space_group": "Pnma", "property": "electronic permittivity and Born charges", "method": {"name": "HSE06 perturbation theory, with the ions held, on the structure from r²SCAN", "program": "dft", "known_error": "In our tests of HSE06 on 19 crystals without moments, the electronic permittivity was typically 2% from the measured one, and at worst 35% too low."}, "notes": ["The indices and the reflectance, at normal incidence, hold well below the gap and above the vibrations, and the polarisability is by Clausius and Mossotti's relation. A single permittivity is a mean over directions, and the single index and the reflectance follow from the mean electronic permittivity. The principal indices are listed lowest first, and the birefringence is their spread.", "Tensors have x along a and y in the plane of a and b, and a Born tensor is that of the atom at its site's listed position, with a row for each direction of the field. An element's sites are numbered in the structure's order.", "The structure's stability wasn't tested in HSE06.", "The remaining notes are on the crystal's structure and ground state.", "The gap of a halide in r²SCAN is typically 25 to 35% too narrow, by our tests."], "values": {"electronic_permittivity": 2.94, "refractive_index": 1.71, "principal_refractive_indices": [1.7, 1.7, 1.743], "birefringence": 0.043, "reflectance_below_the_gap": 0.069, "electronic_polarisability_Å3_per_formula_unit": 14.5, "electronic_permittivity_tensor": [[3.04, 0, 0], [0, 2.89, 0], [0, 0, 2.89]], "born_charges_e": [{"site": "La1", "mean": 3.81, "tensor": [[3.97, 0, 0.15], [0, 3.72, 0], [0.35, 0, 3.75]]}, {"site": "La2", "mean": 4.0, "tensor": [[4.12, 0.06, -0.02], [0.12, 3.86, -0.39], [-0.24, -0.29, 4.03]]}, {"site": "O", "mean": -2.41, "tensor": [[-2.89, 0.21, -0.28], [0.22, -2.3, -0.08], [-0.26, -0.06, -2.04]]}, {"site": "F1", "mean": -1.37, "tensor": [[-1.34, 0, 0.34], [0, -1.07, 0], [0.32, 0, -1.7]]}, {"site": "F2", "mean": -1.4, "tensor": [[-1.23, 0.06, -0.25], [0.1, -1.75, -0.34], [-0.15, -0.28, -1.21]]}, {"site": "F3", "mean": -1.41, "tensor": [[-1.31, -0.17, 0.45], [-0.13, -1.13, -0.28], [0.48, -0.35, -1.8]]}]}, "structure": {"cell": {"a": 5.9, "b": 17.924, "c": 5.836}, "sites": [["La", "4c", 0.2454, 0.25, 0.0372], ["La", "8d", 0.2081, 0.5951, 0.9685], ["O", "8d", 0.0128, 0.1664, 0.2843], ["F", "4c", 0.3431, 0.25, 0.6196], ["F", "8d", 0.0619, 0.0086, 0.2384], ["F", "8d", 0.1495, 0.1279, 0.8373]], "relaxed_in": "r²SCAN", "starting_structure": "a guess, made by putting other elements into another crystal's structure, and relaxing or resizing it with learned potentials"}, "ground_state": {"method": "r²SCAN", "program": "dft", "energy_above_hull_meV_per_atom": 18, "magnetic_order": "none"}, "run_times": {"this_property": ["HSE06 single point (40 atoms, 9 k-points): 94 s on 16 vCPUs (Intel Xeon).", "HSE06 DFPT permittivity and Born charges with their ground state (40 atoms, 9 k-points, further k-points of its own for the field's response): 2.6 min on 32 vCPUs (Intel Xeon).", "Together these used 1.8 vCPU-hours."]}}